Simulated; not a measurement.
{"formula": "Eu3O(OH)4", "space_group": "P-3m1", "property": "magnetic ground state among collinear orders", "method": {"name": "r²SCAN+rVV10", "program": "dft", "known_error": "On compounds whose moments are Eu's in our tests, it told rightly whether a magnet has a net moment or is an antiferromagnet in 40 of 65, gave a net moment to 25 of the 51 antiferromagnets, and gave moments to all 6 that have no magnetic order. Its competing phases and elements may have used any of our builds. Put on one zero, their energies agreed within 0.13 meV per atom in nine of ten, but about one magnetic run in fifty ended in another state."}, "notes": ["The moments are spins alone, and a site's is that within a sphere whose radius is about 0.4 of its atom's shortest bond.", "A label such as Eu1 counts that element's sites, in the structure's order.", "The polarisation is averaged over about 0.1 eV.", "r²SCAN can make the volume of a compound of divalent Eu 5% too small.", "Going by its formulas, the lowest mixture of competing phases holds more trivalent Eu than the crystal does. r²SCAN binds that ion too weakly, and so puts the crystal too low against that mixture, by up to about 130 meV per atom."], "caution": "Some of these results are doubtful; see the notes after them.", "values": {"magnetic_order": "ferromagnetic", "kind_of_order_is_decided_in_this_method": false, "net_moment_μB_per_formula_unit": 21.0, "magnetisation_T": 1.58, "site_moments_μB": {"Eu1": 6.68, "Eu2": 6.68, "O1": -0.09}, "spin_polarisation_at_fermi_level_percent": 95, "list_of_orders": [{"order": "parallel spins", "energy_meV_per_magnetic_atom": 0}, {"order": "spins opposed in none of the Eu2–Eu2 pairs at 3.53 Å, none at 5.12 Å and all of the Eu1–Eu2 pairs at 5.55 Å", "energy_meV_per_magnetic_atom": 2.4}, {"order": "spins opposed in 1/6 of the Eu2–Eu2 pairs at 3.53 Å, half at 5.12 Å and 1/6 of the Eu1–Eu2 pairs at 5.55 Å", "energy_meV_per_magnetic_atom": 16.6}, {"order": "spins opposed in all of the Eu2–Eu2 pairs at 3.53 Å, all at 5.12 Å and none of the Eu1–Eu2 pairs at 5.55 Å", "energy_meV_per_magnetic_atom": 24}]}, "structure": {"cell": {"a": 3.706, "c": 13.046}, "sites": [["Eu", "1a", 0, 0, 0], ["Eu", "2d", "1/3", "2/3", 0.3923], ["O", "1b", 0, 0, 0.5], ["O", "2d", "1/3", "2/3", 0.0945], ["O", "2d", "1/3", "2/3", 0.7054], ["H", "2d", "1/3", "2/3", 0.1684], ["H", "2d", "1/3", "2/3", 0.7794]], "relaxed_in": "r²SCAN+rVV10", "starting_structure": "a calculated one, made by putting other elements into a structure from the Materials Project or the Crystallography Open Database and relaxing it with the learned potential PET-OMat"}, "ground_state": {"method": "r²SCAN+rVV10", "program": "dft", "energy_above_hull_meV_per_atom": 78}, "notes_on_the_results": {"notes": ["By their coarse meshes of k-points, the list's energies can be several meV off.", "The crystal's relaxation moved far from the starting structure.", "The magnetic order is undecided, since the lowest states are too close to rank with confidence. One of them has a net moment of 7.1 μB per formula unit, and the values are for another. The pairs that O bridges at over 140° are Eu–O–Eu at 5.12 Å (180°).", "This is the lowest state found from 17 collinear starts. The list's distances and energies, per Eu, are from rougher runs with fewer k-points, on the structure relaxed from parallel spins. With the two compared states relaxed and with the full k-points, the best other state lies 2.3 meV per Eu higher. The list leaves out further states, from +25 up.", "It isn't a half-metal: the minority spin has a gap of 4.50 eV, but the Fermi level lies 0.10 eV above it. r²SCAN puts europium's filled 4f states too high, which often closes a gap, and then makes its magnetic order and spin polarisation unreliable. In that functional the crystal's electrons nearly fill whole bands, so the real one may well be a semiconductor.", "r²SCAN+rVV10 can choose the wrong magnetic order in a metal."]}}